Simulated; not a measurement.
{"formula": "Nb2MoO8", "space_group": "P1", "property": "point defect", "of": {"defect": "interstitial O"}, "method": {"name": "r²SCAN supercell at one k-point, searched from several starting structures in PBEsol, relaxed in VASP, given its energies by single points in our DFT code, corrected for its size, and set against HSE06's band edges", "program": "VASP 6.6.1 for the supercells' structures, with our DFT code for their energies, our DFT code for the band edges and the permittivity, our DFT code for the search for higher spins, and pydefect 0.10.1 for the correction", "known_error": "This sort of defect wasn't checked systematically, but donors' levels deeper than 0.1 eV were 0.4 eV from measured ones on average, and anion vacancies' 0.6 eV; formation energies were 0.5 eV off for Schottky and Frenkel pairs, nearly all in halides, and a like calculation of neutral oxygen vacancies was 0.8 eV off. All those tests but the oxygen vacancies' had VASP's energies for the supercells, and not our DFT code's. For those energies the cells weren't relaxed again in our DFT code, which would usually change the energies only slightly. A capture's relaxation and emission peak are more sensitive to that."}, "notes": ["Charges from +4 to −2 were calculated, in a supercell of 88 atoms whose images lie 11.1 Å apart. There, at one mean-value k-point, away from Γ, VASP relaxed 23 defect structures with PBEsol, and then, with r²SCAN, the best at each charge that the defect held. A relaxation stops, often at its first step in the second functional, once it is predicted to gain under 4 meV more in the first or 8 meV in the second, and that gain is counted. One that runs out of steps may have up to 50 meV left. The size correction (after Kumagai and Oba) uses a static permittivity of 11 to 36 by axis.", "The remaining notes are on the crystal's structure and ground state.", "The gap in r²SCAN is typically 20 to 30% too narrow, by our tests."], "caution": "Some of these results are doubtful; see the notes after them.", "structure": {"cell": {"a": 3.855, "b": 3.982, "c": 10.274, "alpha": 89.59, "beta": 79.19, "gamma": 89.85}, "sites": [["Nb", "1a", 0, 0, 0], ["Nb", "1a", 0.3686, 0.1323, 0.2625], ["Mo", "1a", 0.2764, 0.1532, 0.6317], ["O", "1a", 0.1059, 0.0658, 0.8135], ["O", "1a", 0.238, 0.5828, 0.6315], ["O", "1a", 0.2877, 0.0742, 0.4492], ["O", "1a", 0.3681, 0.5784, 0.2603], ["O", "1a", 0.4761, 0.0607, 0.0486], ["O", "1a", 0.7226, 0.0939, 0.6315], ["O", "1a", 0.8936, 0.072, 0.2135], ["O", "1a", 0.9983, 0.5542, 0.0014]], "relaxed_in": "r²SCAN", "starting_structure": "a calculated one from the Alexandria database"}, "values": {"host_band_gap_eV": 3.29, "stable_charges": null, "transition_levels": [{"charges": "+4/+3", "above_valence_band_eV": null, "below_conduction_band_eV": null}, {"charges": "+3/+2", "above_valence_band_eV": null, "below_conduction_band_eV": null}, {"charges": "+2/+1", "above_valence_band_eV": null, "below_conduction_band_eV": null}, {"charges": "+1/0", "above_valence_band_eV": 1.98, "below_conduction_band_eV": 1.31}, {"charges": "0/-2", "above_valence_band_eV": 2.18, "below_conduction_band_eV": 1.11}], "formation_energy_with_fermi_level_at_valence_band_top_eV": {"+4": null, "+3": -1.67, "+2": null, "+1": 0.37, "0": 2.35, "-1": 5.05, "-2": 6.71}, "formation_energy_with_fermi_level_in_mid_gap_eV": null, "growth_for_these_energies": {"favours_the_defect": "most", "chemical_potentials_from_elements_at_0_K_eV": {"O": -1.1}, "in_equilibrium_with": ["the phases into which the crystal would decompose, in its place", "O₂ gas at 1000 K and 1 bar"]}, "opposite_growth": {"chemical_potentials_from_elements_at_0_K_eV": {"O": -1.22}, "in_equilibrium_with": ["the phases into which the crystal would decompose, in its place", "solid MoO₃ from the Materials Project", "solid Mo₉O₂₆ from the Materials Project"], "adds_to_formation_energy_eV": 0.12}, "unpaired_electrons": {"+4": null, "+3": 1, "+2": 0, "+1": 1, "0": 0, "-2": 0}, "capture_of_a_carrier": {"charge_before": 0, "captures": "hole", "zero_phonon_line_eV": 1.98, "relaxation_energy_eV": null, "mean_phonon_energy_meV": null, "huang_rhys_factor": null, "classical_barrier_to_nonradiative_capture_eV": null, "emission_peak_if_radiative_eV": null, "emission_width_at_300_K_eV": null}}, "ground_state": {"method": "r²SCAN", "program": "our DFT code", "energy_above_hull_meV_per_atom": 14, "magnetic_order": "none"}, "notes_on_the_results": {"notes": ["Aligned by the mean electrostatic potential, HSE06's valence-band top lies 0.69 eV below r²SCAN's, and its conduction-band bottom 0.30 eV above r²SCAN's, whose gap is 2.30 eV with the supercell's settings. Unless it is said below, a deep level stays put while those edges move, so its depth changes by that edge's shift.", "The formation energies and levels are from single points in our DFT code with r²SCAN, at the same k-point, on the structures that VASP relaxed: the perfect cell's and the defect's at charges of +4, +3, +2, +1, 0, −1 and −2. The elements' energies are our DFT code's too, as the chemical potentials are. The structures, the spins, the orbitals that decide which states count and the relaxation that follows a capture are VASP's. So are r²SCAN's own gap and band edges above, and the energy by which the perfect crystal traps a carrier, which therefore compares only roughly with the energies here.", "The level (0/−2) takes more than one electron at once (negative U), and there the charge −1 lies 0.52 eV higher.", "At a charge of −2, it has 2 Nb at 1.96 to 2.01 Å and 1 O at 2.31 Å. At a charge of 0, it has 1 O at 1.49 Å. At a charge of +1, with one unpaired electron and 92% of the atoms' spin on two O, it has 1 O at 1.34 Å. At a charge of +3, with one unpaired electron and 88% of the atoms' spin on three O, it has 2 O at 1.35 to 1.39 Å, and 2 O atoms have moved 0.8 to 0.9 Å towards it. At a charge of +4, it has 2 O at 1.33 Å, and 2 O atoms have moved 0.8 to 0.9 Å towards it.", "These energies put the crystal 14 meV per atom above its competing phases of other formulas, which is within the functional's error, so it is taken as level with them, which narrows the chemical potentials' range or fixes them. From its element at 0 K, whatever else that would form, it costs 1.10 eV less.", "Where a closed shell's last filled and first empty orbitals lay close in energy and were at least partly localised, our DFT code relaxed it in r²SCAN both without spin and as a triplet. For the charge of +4, where they lay 0.04 eV apart, the triplet puts a hole into the valence band, and so isn't counted as a state of the defect; its total energy is 0.21 eV lower than the closed shell's. With the true, wider gap the defect might hold such a triplet, so the spin at +4 is unsure in r²SCAN. No state with opposed spins and no net moment was sought.", "For the charge of +4 the higher spin is passed over only for how its spread carriers are counted. With the true, wider gap the defect might hold them otherwise than in r²SCAN, and that spin might then be the lower. So the energy at a charge of +4 turns on that, and isn't settled. That leaves the list of stable charges and the level (+4/+3) unsettled.", "At a charge of 0 the defect can capture a hole from the valence-band top, which frees 1.98 eV. The energy that the atoms then give to phonons is uncertain, since before they move the captured carrier may lie partly in a band, so it isn't given, and nor is what follows from it. Any error in HSE06's gap passes into these energies. The hole is taken from its band's edge, though by this method it first traps itself in this crystal, by 0.41 eV, which would lower the zero-phonon line by as much.", "This method gives each carrier all of its band edge's move from r²SCAN to HSE06, or none of it, though a carrier may really take a part. Carriers that several atoms near the defect share are given none, which may leave the calculated state too low at a charge of +4 and +3. So the energy at a charge of +4 turns on that, and isn't settled. That leaves the same results unsettled.", "The closed shell at a charge of +2 came out unstable beside a stable open one, from whose structure it wasn't started. So a lower form or spin of it may have been missed, and its energy and levels aren't settled. That charge may be the lowest in mid-gap, so the energy there isn't settled.", "These numbers aren't settled, and are only for information. The charges that came out stable are +4, +3, +1, 0 and −2. With the Fermi level at the valence-band top, the formation energy came out at −1.72 eV at a charge of +4 and −0.39 eV at +2. Counted from the valence-band top, the runs put the level (+4/+3) at 0.05 eV and the level (+3/+1) at 1.02 eV. In mid-gap the formation energy came out at 2.02 eV.", "O₂ is taken as no richer than at 1000 K and 1 bar, and all else is at 0 K. With the Fermi level less than 0.56 eV above the valence-band top its energy is below zero, so it would form until it had pushed the Fermi level back.", "By this method, the last hole at a charge of +4 is bound hardly more deeply, if at all, than one that traps itself in the perfect crystal, which gains 0.41 eV with its self-interaction avoided. So it may belong or pass to the host, and that charge may not be stable. Its structure at a charge of +2 isn't described here, and may differ by bonds that are broken or made. Each charge's spin was chosen at a k-point that splits degenerate levels, and in PBEsol unless another came close there or a triplet was run as above, so a higher one may be the true one. Only its likeliest places were calculated, so a lower one may have been missed. Only the nearest neighbours are listed, so longer bonds may be left out. In such a compound of Mo and Nb, HSE06's gap may be too wide as well as too narrow, and the levels' depths err with it. The edges' error also passes into the formation energies of charged states, and of those with a shallow or localised carrier."]}, "run_times": {"this_property": ["Our DFT code, r²SCAN single point (11 atoms, 60 k-points): 9 s on 4 vCPUs (AMD EPYC).", "Our DFT code, HSE06 single point with band energies (11 atoms, 60 k-points, bands at 4 k-points): 82 s on 16 vCPUs (AMD EPYC).", "Our DFT code, r²SCAN single point with band energies (11 atoms, 128 k-points, bands at 4 k-points): 18 s on 4 vCPUs (AMD EPYC).", "Our DFT code, r²SCAN DFPT Γ-point phonons, permittivity and Born charges with their ground state (11 atoms, 112 k-points, further k-points of its own for the field's response): 43 s on 16 vCPUs (AMD EPYC).", "pydefect, finite-size charge corrections, 29 runs: 2 to 5 s each on 4 vCPUs, summing to 81 s.", "Our DFT code, r²SCAN relaxation of a supercell's atoms, to compare its spins, 2 runs (89 atoms, 1 k-point): 4.9 min (5 steps) and 11 min (spin-polarised, 6 steps) on 4 vCPUs (Intel Xeon).", "Our DFT code, r²SCAN single point, 8 runs (1 k-point): from 40 s (89 atoms, charged cell) to 2.2 min (89 atoms, spin-polarised, charged cell) on 4 vCPUs (Intel Xeon), summing to 10 min.", "Its runs, timed or not, include those on the perfect crystal, and any on an element, but not those behind its hull of competing phases."]}}